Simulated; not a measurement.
{"formula": "Sr3Al2VO9", "space_group": "P-3m1", "property": "band gap", "method": {"name": "HSE06, without phonons or spin–orbit coupling", "program": "dft", "known_error": "In our tests HSE06 left no gap in two magnets that are measured to have one of about 1 eV or more."}, "notes": ["The calculation keeps the crystal's symmetry, so it could miss a gap that needs orbitals or charges to order, or atoms to pair.", "The remaining notes are on the crystal's structure and ground state.", "r²SCAN can give a metal moments that are too large, or that the real one lacks, and can choose the wrong order."], "caution": "The crystal's structure or ground state is in some doubt; see the notes after the results.", "structure": {"cell": {"a": 5.363, "c": 6.599}, "sites": [["Sr", "1a", 0, 0, 0], ["Sr", "2d", "1/3", "2/3", 0.3318], ["Al", "2d", "1/3", "2/3", 0.8386], ["V", "1b", 0, 0, 0.5], ["O", "3e", 0.5, 0, 0], ["O", "6i", 0.1654, 0.8346, 0.6641]], "relaxed_in": "r²SCAN", "starting_structure": "a calculated one from the Alexandria database"}, "values": {"band_gap_eV": 0.0, "sizes_of_the_largest_moments_within_atomic_spheres_μB": {"O": 0.25}}, "ground_state": {"method": "r²SCAN", "program": "dft", "energy_above_hull_meV_per_atom": 87, "band_gap_eV": 0.0, "magnetic_order": "antiferromagnetic", "kind_of_order_is_decided_in_this_method": false}, "notes_on_the_results": {"notes": ["The remaining notes are on the crystal's structure and ground state.", "The magnetic order is undecided, since the lowest states are too close to rank with confidence.", "The ground state's Fermi level lies about 0.3 eV below a gap of about 1.6 eV, with 2 holes between them for every 30 atoms. The crystal's carriers and moments are those of holes in its anions' p bands. A functional without exact exchange spreads such holes too far, and so can a hybrid on the same symmetric structure. A real crystal would probably trap them, on single anions or in bonds between two, and not be a magnetic metal."]}, "run_times": {"this_property": ["HSE06 single point with band energies (30 atoms, 50 k-points, bands at 5 k-points, spin-polarised): 2.2 min on 16 vCPUs (Intel Xeon).", "PBEsol+U single point (30 atoms, 9 k-points, spin-polarised): 8 s on 4 vCPUs (AMD EPYC).", "HSE06 single point (30 atoms, 50 k-points, spin-polarised): 63 s on 16 vCPUs (AMD EPYC).", "Together these used 52 vCPU-minutes."]}}